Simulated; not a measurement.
{"formula": "Zr3IrPdAuZn3", "space_group": "P-6", "property": "Bader charges", "method": {"name": "r²SCAN, with Bader's analysis of the density", "program": "our DFT code", "known_error": "In our tests on over 100 crystals, our DFT code's and VASP's mean charges of an element differed by 0.01 e in the median, and by about 0.3 e at most, in perchlorates, where our DFT code's match a calculation with all the electrons."}, "notes": ["A Bader charge is not an oxidation state: in a salt it's usually smaller, and in an alloy it also counts how the atoms share the space.", "Our own script averages the atoms' charges, and gives any maximum of the density on a bond between two like atoms of a non-metal or metalloid to those atoms.", "Electrons between the atoms, as in an electride, count as an atom's unless the density has a maximum there.", "The values leave out spin–orbit coupling."], "values": {"mean_charges_e": {"Zr": 1.67, "Ir": -2.07, "Pd": -1.48, "Au": -1.31, "Zn": -0.05}, "mean_basin_volumes_Å3": {"Zr": 14.1, "Ir": 24.4, "Pd": 22.6, "Au": 23.2, "Zn": 15.0}}, "structure": {"cell": {"a": 7.277, "c": 3.434}, "sites": [["Zr", "3j", 0.0633, 0.3207, 0], ["Ir", "1b", 0, 0, 0.5], ["Pd", "1d", "1/3", "2/3", 0.5], ["Au", "1e", "2/3", "1/3", 0], ["Zn", "3k", 0.3953, 0.3379, 0.5]], "relaxed_in": "r²SCAN", "starting_structure": "a calculated one from the Open Quantum Materials Database"}, "ground_state": {"method": "r²SCAN", "program": "our DFT code", "energy_above_hull_meV_per_atom": 0, "magnetic_order": "none"}, "run_times": {"this_property": ["Our DFT code, r²SCAN single point with Bader charges (9 atoms, 686 k-points): 50 s on 4 vCPUs (AMD EPYC)."]}}